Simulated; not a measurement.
{"formula": "Y3RuIn3Sn2", "space_group": "P-62m", "property": "orbital make-up of the electronic states", "method": {"name": "r²SCAN, with Löwdin's projections of the states", "program": "our DFT code", "known_error": "In our tests on 61 crystals, our DFT code and VASP agreed within 0.05 eV on a centre and 1 point on a share nine times in ten, but another choice of orbitals often changes a share by 10 to 60% of itself, and typically moves a centre by 0.1 eV, or by 0.3 for an early metal's d and 0.7 for a metal's p."}, "notes": ["Our DFT code projects the states on free atoms' orbitals, made orthogonal by Löwdin's method, and our own script averages over energy, so counts and shares are approximate.", "A shell's centre is the mean energy of the middle 80% of its filled states, over all its element's atoms, and its marks are the means around their 10% and 90% points. Its count includes its share of the bonds, so a formally empty shell has one too.", "Energies are from the Fermi level, and states are counted down to −12 eV, or −17 for Y 4d, In 5s, In 5p, Sn 5s and Sn 5p. A shell may have gaps between its marks, so its centre is a mean and needn't be a level. Weight in a distant band can pull a mark far out, and the centre too.", "Densities of states are of both spins, and are converged to about 5%, except beside narrow peaks and in dips. Those at the Fermi level are averaged over about 0.1 eV, so beside a steep edge they take in its tail.", "The rest of the states lies in shells that aren't named, such as most elements' outer s, or in no orbital, as between the atoms. Most metals' empty p shells aren't projected on, so their neighbours' counts and shares take in part of that weight.", "The d shell of Y is wide enough to take in part of the neighbours' states, so its weight in the filled states and at the Fermi level can be too high.", "These states are calculated without spin–orbit coupling, which would split In 5p and Sn 5p."], "structure": {"cell": {"a": 7.553, "c": 4.423}, "sites": [["Y", "3f", 0.3893, 0, 0], ["Ru", "1a", 0, 0, 0], ["In", "3g", 0.7678, 0, 0.5], ["Sn", "2d", "1/3", "2/3", 0.5]], "relaxed_in": "r²SCAN", "starting_structure": "a calculated one from the Alexandria database"}, "values": {"filled_shells": {"Y 4d": {"electrons_per_atom": 2.0, "centre_eV": -2.16, "lower_mark_eV": -6.4, "upper_mark_eV": -0.4}, "Ru 4d": {"electrons_per_atom": 7.5, "centre_eV": -1.59, "lower_mark_eV": -3.1, "upper_mark_eV": -0.7}, "In 5s": {"electrons_per_atom": 1.1, "centre_eV": -6.0, "lower_mark_eV": -8.8, "upper_mark_eV": -2.1}, "In 5p": {"electrons_per_atom": 2.1, "centre_eV": -3.06, "lower_mark_eV": -7.5, "upper_mark_eV": -0.6}, "Sn 5s": {"electrons_per_atom": 1.3, "centre_eV": -7.84, "lower_mark_eV": -9.2, "upper_mark_eV": -4.0}, "Sn 5p": {"electrons_per_atom": 3.1, "centre_eV": -2.58, "lower_mark_eV": -5.7, "upper_mark_eV": -0.9}}, "states_at_the_fermi_level_per_eV_per_atom": 0.24, "mean_states_per_eV_per_atom_in_ranges_from_the_fermi_level": {"−1.5 to 0 eV": 0.72, "−0.3 to 0 eV": 0.33, "0 to 0.3 eV": 0.23, "0 to 1.5 eV": 0.46}, "shares_at_the_fermi_level_percent": {"Y 4d": 55, "In 5p": 17, "Ru 4d": 10, "Sn 5p": 9, "In 5s": 3, "the rest": 5}, "states_at_the_fermi_level_per_eV_per_atom_of_its_element": {"Y 4d": 0.4, "Ru 4d": 0.22, "In 5s": 0.021, "In 5p": 0.12, "Sn 5s": 0.004, "Sn 5p": 0.099}}, "ground_state": {"method": "r²SCAN", "program": "our DFT code", "energy_above_hull_meV_per_atom": 0, "magnetic_order": "none"}, "notes_on_the_results": {"notes": ["Within 1.5 eV of the Fermi level the density of states, per eV and atom and averaged over about 0.1 eV, is highest (1.09) at −1.30 eV. It stays above half of that from −2.63 to −0.88 eV, which reaches beyond those 1.5 eV. Within 1.5 eV of the Fermi level it is lowest (0.22) at +0.05 eV."]}, "run_times": {"this_property": ["Our DFT code, r²SCAN single point with density of states (9 atoms, 288 k-points, 1,500-point k-mesh for the density of states): 26 s on 16 vCPUs (AMD EPYC)."]}}